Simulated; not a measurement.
{"formula": "CmVS3", "space_group": "Pnma", "property": "refractive index and optical absorption", "method": {"name": "r²SCAN by independent particles, moved to HSE06's gap, without excitons, local fields, phonons or spin–orbit coupling", "program": "dft", "known_error": "We have no test on magnets, and in our tests on 54 other crystals with direct gaps over 1.2 eV, it missed the refractive index measured below the gap by 3% on average."}, "notes": ["In a magnet one shift for all transitions is crude, and those within an ion's own shell, which colour many such crystals, are missing. If p, d or f levels of Cm form a band edge, spin–orbit coupling mixes them, which can brighten a weak or forbidden transition, though not one that parity forbids, and can shrink the spread between polarisations. r²SCAN misplaces the f levels of Cm, so the transitions from or to them are unreliable.", "HSE06 can open a false gap in a magnetic chalcogenide, pnictide or intermetallic compound of V, Cr, Fe, Co or Ni that is really a metal, or make a real gap far too wide: in one of our tests three times the measured one.", "The onsets share the error of HSE06's gap. We have no test on such magnets, and in our tests on four magnetic dioxides of actinides HSE06 missed the measured gap by 0.3 eV on average.", "Coordinates of k are in the reciprocal axes of the conventional cell.", "The remaining notes are on the crystal's structure and ground state.", "Nearly all the compounds of Cm from which the hull is built are copies of like elements' compounds, so a missing competing phase is likelier than usual.", "r²SCAN can choose the wrong magnetic order, or give one to a crystal that really has none."], "caution": "Some of these results are doubtful; see the notes after them.", "values": {"refractive_index_at_long_wavelengths": 3.42, "electronic_permittivity": 11.7, "refractive_index_at_589_nm": 3.31, "refractive_index_at_589_nm_by_polarisation": {"along a": 2.75, "along b": 3.47, "along c": 3.65}, "birefringence_at_long_wavelengths": 0.219, "birefringence_at_589_nm": 0.894, "abbe_number": null, "onset_of_direct_absorption_at_1_per_μm_eV": 0.89, "onset_above_band_gap_eV": 0.03, "onset_of_direct_absorption_at_10_per_μm_eV": 1.47, "direct_absorption_at_589_nm_per_μm": 6.8, "efficiency_of_an_ideal_solar_cell_0.5_μm_thick_by_direct_absorption_percent": 27.2}, "structure": {"cell": {"a": 7.7, "b": 3.759, "c": 13.029}, "sites": [["Cm", "4c", 0.0816, 0.25, 0.1688], ["V", "4c", 0.3582, 0.25, 0.9547], ["S", "4c", 0.1997, 0.25, 0.7907], ["S", "4c", 0.3357, 0.25, 0.5071], ["S", "4c", 0.4774, 0.25, 0.1154]], "relaxed_in": "r²SCAN", "starting_structure": "a guess, made by putting other elements into another crystal's structure, with its cell estimated from like compounds, by learned potentials and a fit to DFT's volumes"}, "ground_state": {"method": "r²SCAN", "program": "dft", "energy_above_hull_meV_per_atom": 17, "magnetic_order": "ferrimagnetic"}, "notes_on_the_results": {"notes": ["Every transition is moved up by 0.42 eV, which makes the least direct gap 0.86 eV, as in HSE06. That is also its band gap.", "The transition across r²SCAN's least direct gap, at a point near k = (0.06, 0, 0.22), is forbidden or nearly so: its Kane energy 2|p|²/m is under 0.01 eV. The first transition at that point whose mean Kane energy is 1 eV or more lies 1.75 eV higher.", "Some polarisation reaches 1 per μm at 0.87 eV, and at 0.99 eV all of them do, a spread of 0.12 eV. By axis, it is first reached at 0.87 eV along a, 0.97 eV along b and 0.99 eV along c.", "Up to 8 eV, the mean ε₂, smoothed by 0.1 eV, has peaks of 5.7 at 1.6 eV and 10 at 3.9 eV.", "Light of 589 nm lies above the direct gap, so the index there is the real part of a complex one, which we haven't tested and which can change fast with the wavelength. The mean index rises by 0.8104 from 656 to 486 nm, for an Abbe number of 2.9, which doesn't count, since the crystal absorbs at or near those wavelengths.", "Sunlight (AM1.5G) offers 52.2 mA/cm² above the band gap of 0.86 eV, of which a film 500 nm thick on a mirror, with no reflection at its front, absorbs 51.9. With only the radiative loss of a perfect absorber with that gap, a film's efficiency would be 27.2%.", "The remaining notes are on the crystal's structure and ground state.", "Without a U, the gap in r²SCAN of a compound with moments on an open d shell can be several times too narrow."]}, "run_times": {"this_property": ["HSE06 single point with band energies, 2 runs (20 atoms, 24 k-points, bands at 7 k-points, spin-polarised): 12 to 13 min each on 16 vCPUs (Intel Xeon).", "PBEsol+U single point, 4 runs (20 atoms, 8 k-points, spin-polarised): 30 to 36 s each on 4 vCPUs (Intel Xeon), summing to 2.1 min.", "PBEsol+U search for the lowest filling of the orbitals (20 atoms, 8 k-points, spin-polarised, light settings): 7.5 min on 4 vCPUs (Intel Xeon).", "r²SCAN single point with independent-particle optics, 2 runs (20 atoms, 120 k-points, spin-polarised): 73 s (1 k-point for the optics, 93 empty bands) and 28 min (142 empty bands, k·p interpolation between the k-points) on 16 vCPUs (Intel Xeon).", "Together these used 15 vCPU-hours."]}}